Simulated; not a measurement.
{"material": "amorphous SiO₂/largely crystalline HfO₂ with an oxide layer of 50% Sc and 50% Ta, at 10.9×10¹⁴ cations/cm²", "family": "thinner and thicker dipole layers between amorphous silica and largely crystalline hafnia", "design": {"dopant": "Ta", "codopant": "Sc", "share": 50, "cations": 12}, "added_cations_1e14_per_cm2": {"Sc": 5.44, "Ta": 5.44}, "method": "Learned potentials made this structure. NEP89 quenched the two films, and PET-MAD relaxed them, and then, with every mass set to 25 u, melted the middle of the stack at 5000 K, held it at 3200 K for 4.5 ps, cooled it to 1400 K in 9 ps and then to 100 K, and relaxed it. r²SCAN at 500 eV (PAW, Γ point, dipole correction) then relaxed it for up to 12 steps, towards 0.12 eV/Å. Atoms tagged 0 stayed where the potentials put them, and those tagged 2 moved as one body. The undoped stacks' and crystalline oxides' values were calculated beforehand in the DFT code, with the same PAW files. A threshold shift is the vacuum step of a blank, which is the same stack with a layer of HfO₂, less this stack's. The blank's layer has as many cations as this one. What HSE06 adds to the blank is taken from a blank with eight. No cell was tested for whether bonds still join the silica to the hafnia.", "check_against_measurements": "At this dose the method failed its check. With La, Al and Y, mean shifts from the blank were 0.37 V off, where predicting no shift gives 0.29, though the three came out in the measured order. From the stack with no layer, which wasn't the check's zero, they were 0.20 V off. The measured values were interpolated or scaled from other doses, and the other elements and quantities are unchecked at this one. Measured with Sc alone, in other stacks: −0.05 V for a whole film of its oxide, with fixed charge taken out (Adachi et al., ECS Transactions 11(4), 157, 2007). Measured with Ta alone, in other stacks: about +0.1 V from a cap of unknown dose (Sato et al., VLSI Symposium 2008).", "limits": "There is no silicon channel, gate metal or fixed charge, and the layer was put at the interface by hand. The potentials have no explicit long-range electrostatics. PET-MAD's energies favour large dipoles more than r²SCAN's do, so it probably exaggerates differences between layers. The slab's free faces can set its gap. The melt's height is fixed by an assumed volume for each oxide, which the added thickness mostly repeats.", "note": "This is one small glass. Its step scatters from glass to glass by 0.6 to 1.2 V, depending on the layer, so only the mean of many is a prediction. A state's shares are as the DFT code divides it among the atoms, and another division would give other shares.", "zero_of_the_shifts": "The blank only adds HfO₂ to HfO₂, which should shift nothing, yet its vacuum step lies 0.41 ± 0.05 V from that of the stack with no layer, for an unknown cause. So the zero of these shifts is unsure by about that much, and those from the blank were mostly more negative than the measured ones. This layer's mean shift is negative from the blank and positive from the stack with no layer, so the calculation doesn't show which way it moves a threshold.", "threshold_shift_of_all_cells_V": {"mean": -0.111, "standard_error": 0.075, "cells": 128, "mean_from_the_stack_with_no_layer": 0.299}, "r2SCAN": {"vacuum_step_hafnia_less_silica_eV": -1.345, "slab_gap_eV": 3.621, "highest_filled_state_shares": {"O": 0.95, "Si": 0.0, "Hf": 0.05, "Sc": 0.0, "Ta": 0.0}, "lowest_empty_state_shares": {"O": 0.33, "Si": 0.0, "Hf": 0.03, "Sc": 0.21, "Ta": 0.43}, "threshold_shift_V": -0.577, "largest_force_left_eV_per_angstrom": 0.116, "dopants": {"Sc": {"effective_coordination_number": 4.98, "oxygen_bond_angstrom": 2.086, "share_of_its_oxygens_on_Si": 0.16, "share_of_its_oxygens_on_Hf": 0.48}, "Ta": {"effective_coordination_number": 4.77, "oxygen_bond_angstrom": 1.918, "share_of_its_oxygens_on_Si": 0.14, "share_of_its_oxygens_on_Hf": 0.5}}, "Si_O_Si_bridges": 43, "oxygens_on_one_Si": 10, "O_O_bonds": 0}, "structure_from_the_learned_potentials": {"cell_angstrom": [10.5, 10.5, 31.0], "elements": "O O O O O O Si O Si Si Si O O O O O Si Si Si O O O O O O Si Si Si O O O Si O O O O Si O O O O Si O O O O Si Si O O Si Si O O Si O O O O O Si Si Si Si O O O Si O O O Si O O Hf O O Hf Hf Hf O O O Hf O O O O Hf O O O Hf O O Hf O O O O Hf O Hf O O Hf O O O O O O Hf Hf Hf O Hf Hf O O O Hf Hf O Hf O O O Hf O Hf O O O O O O O O Hf Hf O O Hf O O O O Sc Ta O O O Sc O Sc O Ta O O O Ta O O O Sc Sc Ta O O O O O Ta O O O Sc O Ta", "tags": "010001100100101110101101100111011110100001101111011100001100000110101010222211121121122122122121222111221222211122111111122211121211212121222211111111111111111111111111111111111111", "positions_angstrom": [[2.609, 7.785, 8.429], [7.298, 3.401, 11.636], [5.663, 5.964, 8.646], [4.306, 8.141, 6.48], [8.296, 1.01, 6.317], [7.322, 8.011, 12.203], [6.846, 10.424, 14.745], [8.242, 5.737, 7.641], [5.286, 4.387, 8.58], [8.743, 4.044, 11.388], [10.488, 8.053, 6.594], [6.395, 3.799, 7.57], [3.979, 1.053, 13.156], [2.153, 3.563, 5.86], [5.308, 3.724, 10.032], [1.408, 9.897, 9.236], [1.615, 6.046, 11.196], [8.825, 5.439, 6.154], [1.293, 8.276, 9.184], [3.838, 4.085, 7.918], [4.545, 0.823, 10.486], [8.859, 1.728, 20.054], [0.274, 1.742, 6.15], [4.894, 3.798, 12.698], [5.427, 0.59, 15.256], [6.728, 1.001, 6.647], [0.624, 3.317, 6.395], [3.877, 0.804, 14.752], [7.792, 7.024, 9.862], [7.055, 10.392, 13.144], [6.477, 1.127, 8.275], [5.696, 0.241, 9.442], [1.146, 7.491, 10.586], [6.812, 10.07, 10.46], [6.132, 5.764, 11.542], [6.797, 8.0, 7.665], [0.34, 3.58, 9.521], [1.538, 8.068, 6.077], [9.853, 0.628, 8.345], [2.889, 5.972, 6.405], [6.051, 10.086, 6.224], [0.881, 10.183, 12.403], [0.853, 2.071, 9.936], [4.785, 4.361, 5.501], [5.97, 6.438, 15.843], [1.005, 4.788, 10.352], [3.933, 0.102, 11.839], [0.333, 0.542, 9.655], [9.567, 6.902, 5.856], [9.246, 3.737, 9.877], [6.548, 9.429, 11.939], [7.483, 6.621, 11.382], [9.976, 4.324, 5.825], [4.895, 9.647, 8.545], [7.15, 6.618, 8.458], [6.222, 2.207, 5.664], [0.595, 8.861, 13.295], [10.358, 10.486, 11.142], [7.487, 4.775, 5.391], [0.604, 3.731, 7.949], [3.409, 4.463, 6.384], [5.507, 8.925, 7.227], [6.265, 3.812, 5.95], [5.851, 4.14, 11.5], [4.924, 9.313, 12.097], [0.049, 7.833, 8.246], [0.705, 0.91, 13.47], [2.859, 7.511, 6.845], [9.78, 3.277, 12.344], [9.984, 9.557, 6.246], [2.175, 7.252, 16.363], [9.77, 0.587, 6.738], [8.922, 3.612, 23.594], [1.929, 8.863, 23.601], [7.172, 10.277, 24.08], [3.672, 1.217, 25.609], [0.179, 4.796, 21.996], [7.022, 0.782, 20.211], [1.948, 3.61, 21.436], [5.424, 2.364, 25.182], [3.49, 2.266, 21.364], [3.293, 7.055, 14.08], [3.678, 8.908, 25.56], [0.213, 0.9, 20.396], [6.374, 6.924, 18.717], [1.925, 6.141, 23.792], [7.175, 6.468, 25.604], [6.003, 4.508, 19.621], [7.174, 5.027, 24.078], [1.925, 3.613, 23.597], [5.284, 1.733, 19.921], [5.427, 3.61, 23.596], [3.674, 10.276, 24.083], [7.117, 0.565, 18.054], [8.924, 8.861, 23.598], [7.3, 6.007, 20.351], [0.176, 6.467, 25.606], [5.423, 0.89, 23.794], [7.174, 1.218, 25.604], [8.943, 4.744, 20.1], [1.095, 7.279, 14.3], [0.623, 9.34, 17.274], [8.923, 2.364, 25.18], [3.676, 3.659, 25.554], [3.675, 7.597, 21.012], [1.926, 7.612, 25.184], [1.925, 0.891, 23.793], [0.174, 1.219, 25.607], [3.676, 6.466, 25.605], [1.584, 2.276, 19.669], [2.952, 10.058, 15.163], [3.628, 2.897, 18.302], [0.174, 10.278, 24.082], [3.675, 5.027, 24.078], [0.09, 6.053, 20.428], [0.252, 7.552, 21.789], [5.305, 3.438, 21.376], [6.139, 5.191, 17.617], [7.044, 7.529, 21.629], [3.753, 9.941, 21.998], [5.913, 9.489, 19.749], [5.425, 7.613, 25.18], [1.924, 2.364, 25.182], [0.174, 8.909, 25.558], [5.259, 8.645, 21.484], [7.376, 10.089, 21.843], [7.025, 2.289, 21.65], [8.924, 0.888, 23.792], [2.063, 8.737, 21.384], [5.423, 8.861, 23.595], [8.972, 8.672, 21.534], [0.18, 2.331, 21.783], [5.425, 6.139, 23.79], [10.482, 6.278, 18.085], [7.172, 8.91, 25.554], [2.018, 10.367, 20.132], [7.174, 3.661, 25.556], [3.836, 4.835, 15.196], [0.171, 3.66, 25.553], [0.174, 5.028, 24.079], [8.925, 7.613, 25.183], [8.925, 6.14, 23.792], [1.766, 5.029, 19.91], [8.837, 3.281, 21.522], [7.101, 4.772, 21.972], [3.251, 2.115, 15.54], [8.702, 5.628, 11.828], [2.063, 3.543, 13.317], [6.274, 8.825, 17.868], [10.058, 8.312, 18.344], [7.009, 8.996, 15.459], [9.555, 9.666, 19.679], [9.931, 6.634, 15.24], [2.067, 6.128, 18.236], [10.278, 3.487, 15.171], [9.88, 4.707, 16.728], [3.179, 5.813, 11.321], [3.35, 1.376, 19.509], [6.011, 3.268, 16.83], [3.714, 4.677, 21.947], [4.009, 5.506, 17.511], [4.068, 6.765, 15.774], [0.085, 10.084, 21.96], [8.946, 7.281, 19.975], [1.59, 4.372, 16.989], [2.671, 9.381, 16.956], [3.434, 4.996, 13.09], [7.42, 2.001, 16.885], [7.894, 1.074, 15.307], [1.307, 7.734, 19.486], [8.021, 5.456, 16.906], [8.402, 8.26, 17.434], [3.615, 0.183, 18.1], [0.479, 2.777, 13.647], [8.856, 2.95, 17.401], [1.081, 6.045, 12.776], [4.481, 8.303, 16.95], [8.027, 7.176, 15.756], [2.384, 10.142, 11.765], [3.252, 3.65, 16.638]]}, "structure_after_r2SCAN": {"cell_angstrom": [10.5, 10.5, 31.0], "elements": "O O O O O O Si O Si Si Si O O O O O Si Si Si O O O O O O Si Si Si O O O Si O O O O Si O O O O Si O O O O Si Si O O Si Si O O Si O O O O O Si Si Si Si O O O Si O O O Si O O Hf O O Hf Hf Hf O O O Hf O O O O Hf O O O Hf O O Hf O O O O Hf O Hf O O Hf O O O O O O Hf Hf Hf O Hf Hf O O O Hf Hf O Hf O O O Hf O Hf O O O O O O O O Hf Hf O O Hf O O O O Sc Ta O O O Sc O Sc O Ta O O O Ta O O O Sc Sc Ta O O O O O Ta O O O Sc O Ta", "tags": "010001100100101110101101100111011110100001101111011100001100000110101010222211121121122122122121222111221222211122111111122211121211212121222211111111111111111111111111111111111111", "positions_angstrom": [[2.609, 7.785, 8.429], [7.402, 3.398, 11.65], [5.663, 5.964, 8.646], [4.306, 8.141, 6.48], [8.296, 1.01, 6.317], [7.364, 8.015, 12.204], [7.097, 10.565, 14.656], [8.242, 5.737, 7.641], [5.286, 4.387, 8.58], [8.835, 4.076, 11.42], [10.488, 8.053, 6.594], [6.395, 3.799, 7.57], [4.121, 1.138, 13.106], [2.153, 3.563, 5.86], [5.396, 3.711, 10.021], [1.418, 9.906, 9.214], [1.735, 6.077, 11.157], [8.825, 5.439, 6.154], [1.296, 8.286, 9.175], [3.838, 4.085, 7.918], [4.63, 0.855, 10.472], [9.274, 1.902, 19.937], [0.274, 1.742, 6.15], [4.979, 3.763, 12.671], [5.679, 0.73, 15.163], [6.728, 1.001, 6.647], [0.624, 3.317, 6.395], [4.114, 0.916, 14.702], [7.801, 7.005, 9.862], [7.227, 10.441, 13.053], [6.477, 1.127, 8.275], [5.733, 0.224, 9.427], [1.182, 7.503, 10.58], [6.867, 10.032, 10.408], [6.198, 5.74, 11.569], [6.797, 8.0, 7.665], [0.4, 3.603, 9.529], [1.538, 8.068, 6.077], [9.853, 0.628, 8.345], [2.889, 5.972, 6.405], [6.051, 10.086, 6.224], [0.991, 10.261, 12.387], [0.89, 2.082, 9.921], [4.785, 4.361, 5.501], [6.299, 6.594, 15.697], [1.101, 4.803, 10.35], [4.034, 0.152, 11.829], [0.355, 0.558, 9.644], [9.567, 6.902, 5.856], [9.318, 3.781, 9.904], [6.637, 9.45, 11.913], [7.53, 6.623, 11.391], [9.976, 4.324, 5.825], [4.895, 9.647, 8.545], [7.15, 6.618, 8.458], [6.222, 2.207, 5.664], [0.752, 8.937, 13.289], [10.424, 10.514, 11.151], [7.487, 4.775, 5.391], [0.604, 3.731, 7.949], [3.409, 4.463, 6.384], [5.507, 8.925, 7.227], [6.265, 3.812, 5.95], [5.948, 4.107, 11.488], [5.019, 9.367, 12.116], [0.049, 7.833, 8.246], [0.857, 0.997, 13.441], [2.859, 7.511, 6.845], [9.901, 3.361, 12.381], [9.984, 9.557, 6.246], [2.498, 7.379, 16.261], [9.77, 0.587, 6.738], [9.343, 3.773, 23.477], [2.35, 9.024, 23.484], [7.593, 10.438, 23.962], [4.093, 1.378, 25.491], [0.588, 4.953, 21.879], [7.438, 0.949, 20.09], [2.36, 3.772, 21.321], [5.845, 2.525, 25.065], [3.894, 2.426, 21.264], [3.586, 7.202, 13.965], [4.098, 9.07, 25.442], [0.615, 1.068, 20.288], [6.738, 7.086, 18.609], [2.346, 6.302, 23.674], [7.596, 6.629, 25.486], [6.401, 4.66, 19.505], [7.595, 5.188, 23.96], [2.346, 3.775, 23.479], [5.692, 1.897, 19.826], [5.848, 3.771, 23.478], [4.094, 10.437, 23.965], [7.447, 0.765, 17.93], [9.345, 9.022, 23.48], [7.703, 6.17, 20.231], [0.596, 6.629, 25.488], [5.844, 1.051, 23.676], [7.595, 1.38, 25.486], [9.351, 4.905, 19.98], [1.398, 7.4, 14.269], [0.957, 9.501, 17.167], [9.344, 2.526, 25.062], [4.096, 3.82, 25.436], [4.082, 7.767, 20.888], [2.347, 7.774, 25.066], [2.345, 1.052, 23.676], [0.594, 1.38, 25.489], [4.097, 6.627, 25.487], [1.988, 2.433, 19.572], [3.213, 10.164, 15.139], [4.004, 3.061, 18.219], [0.595, 10.439, 23.964], [4.095, 5.188, 23.96], [0.492, 6.212, 20.326], [0.664, 7.716, 21.674], [5.716, 3.59, 21.268], [6.464, 5.348, 17.529], [7.438, 7.681, 21.514], [4.169, 10.111, 21.868], [6.33, 9.654, 19.638], [5.846, 7.774, 25.062], [2.345, 2.525, 25.064], [0.594, 9.07, 25.44], [5.666, 8.808, 21.368], [7.789, 10.253, 21.728], [7.441, 2.446, 21.534], [9.345, 1.049, 23.674], [2.472, 8.9, 21.264], [5.843, 9.023, 23.477], [9.377, 8.84, 21.427], [0.592, 2.487, 21.679], [5.846, 6.3, 23.672], [10.846, 6.431, 18.005], [7.593, 9.071, 25.436], [2.42, 10.519, 20.002], [7.595, 3.822, 25.438], [4.09, 4.998, 15.081], [0.592, 3.822, 25.435], [0.595, 5.19, 23.961], [9.346, 7.774, 25.065], [9.346, 6.301, 23.674], [2.169, 5.199, 19.808], [9.247, 3.442, 21.405], [7.52, 4.932, 21.847], [3.521, 2.244, 15.476], [8.766, 5.661, 11.849], [2.252, 3.62, 13.192], [6.604, 8.982, 17.748], [10.413, 8.464, 18.244], [7.287, 9.173, 15.436], [9.929, 9.831, 19.57], [10.256, 6.721, 15.221], [2.433, 6.278, 18.131], [10.613, 3.583, 15.181], [10.2, 4.869, 16.673], [3.308, 5.864, 11.201], [3.762, 1.535, 19.406], [6.25, 3.457, 16.67], [4.132, 4.836, 21.824], [4.362, 5.662, 17.386], [4.401, 6.909, 15.642], [0.502, 10.245, 21.84], [9.343, 7.444, 19.88], [1.943, 4.512, 16.916], [3.013, 9.511, 16.952], [3.618, 5.099, 12.993], [7.663, 2.172, 16.724], [8.15, 1.244, 15.14], [1.699, 7.908, 19.352], [8.338, 5.634, 16.812], [8.756, 8.399, 17.34], [4.045, 0.345, 17.993], [0.686, 2.871, 13.613], [9.069, 3.127, 17.283], [1.326, 6.116, 12.778], [4.791, 8.408, 16.888], [8.348, 7.322, 15.665], [2.485, 10.21, 11.731], [3.605, 3.792, 16.546]]}, "run_times": ["melt and quench of 2 cells with the learned potential PET-MAD, 64 runs (180 atoms): 2,666 to 7,675 s each on 4 vCPUs (AMD EPYC, Intel Xeon).", "r²SCAN relaxation, 128 runs (180 atoms): 144 to 955 s each on 16 vCPUs (AMD EPYC, Intel Xeon).", "HSE06 single point, 4 runs (180 atoms): 532 to 933 s each on 16 vCPUs (AMD EPYC)."]}